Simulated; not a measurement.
{"formula": "BaMg2P2", "space_group": "I4/mmm", "property": "surface energy and band edges", "of": {"face": "(1 0 1)", "termination": "half a plane of Ba, with Mg at 1.01 Å beneath it as cut"}, "method": {"name": "r²SCAN on a slab", "program": "dft"}, "notes": ["The cut leaves half of one plane on each side, and a face that ends in a whole plane can have very different values.", "The cut breaks 13.4 Ba–P (3.54 Å) and 6.7 Mg–P (2.58 Å) bonds per nm², for the two new faces together.", "The slab is bare and stoichiometric. A learned potential (PET-OMat) chose its cut and starting positions, from which r²SCAN relaxed it, with its middle held."], "caution": "Some of these results are doubtful; see the notes after them.", "structure": {"cell": {"a": 4.238, "c": 13.441}, "sites": [["Ba", "2a", 0, 0, 0], ["Mg", "4d", 0, 0.5, 0.25], ["P", "4e", 0, 0, 0.3596]], "relaxed_in": "r²SCAN", "starting_structure": "a calculated one from the Alexandria database", "slab": {"atoms": 60, "thickness_A": 24.2, "surface_cell": {"a": 7.36, "b": 8.48, "gamma": 73.3}}}, "values": {"surface_energy_J_per_m2": null, "ionisation_energy_eV": null, "electron_affinity_eV": null}, "ground_state": {"method": "r²SCAN", "program": "dft", "energy_above_hull_meV_per_atom": 31, "magnetic_order": "none"}, "notes_on_the_results": {"notes": ["More than 3.5 Å below the face, neighbouring atoms move 0.5 Å against each other as the slab relaxes, so it may no longer be a piece of this crystal. So its figures are unreliable, and none is given as a value.", "The remaining notes are on the crystal's structure and ground state.", "The crystal lies 31 meV per atom above another structure of this formula, one from the Materials Project in space group P-3m1.", "At its size, the gap in r²SCAN is typically 20 to 40% too narrow, by our tests, and can be under half the real one."], "on_the_method": {"known_error": "None applies, since it gives no value."}}, "run_times": {"this_property": ["The learned potential PET-OMat, first guess at the structure, which DFT may not use (5 atoms): 16 s on 4 vCPUs (AMD EPYC).", "The learned potential PET-OMat, screening and relaxations of candidate slabs, 3 runs (at most 128 atoms): from 22 s (1 face) to 2.4 min (12 faces) on 16 vCPUs, summing to 3.5 min.", "r²SCAN relaxation in a fixed cell, 7 runs (cell with vacuum): from 6 s (30 atoms, 9 k-points, 4 steps) to 22 s (60 atoms, 6 k-points, 5 steps) on 16 vCPUs, summing to 97 s.", "r²SCAN relaxation in a fixed cell (20 atoms, 9 k-points, cell with vacuum, 5 steps): 12 s on 4 vCPUs (AMD EPYC).", "r²SCAN single point, 11 runs: from 5 s (5 atoms, 120 k-points) to 26 s (30 atoms, 16 k-points, cell with vacuum) on 4 vCPUs (AMD EPYC), summing to 2.1 min.", "r²SCAN single point, 4 runs (cell with vacuum): from 8 s (30 atoms, 15 k-points) to 16 s (60 atoms, 9 k-points) on 16 vCPUs (AMD EPYC), summing to 43 s.", "r²SCAN single point with band energies, 4 runs (cell with vacuum): from 18 s (30 atoms, 16 k-points, bands at 28 k-points) to 43 s (35 atoms, 15 k-points, bands at 24 k-points) on 16 vCPUs, summing to 2.0 min.", "r²SCAN single point with band energies, 2 runs (5 atoms, bands at 1 k-point): 3 s (75 k-points) and 4 s (147 k-points) on 4 vCPUs (AMD EPYC).", "HSE06 single point with band energies (5 atoms, 147 k-points, bands at 4 k-points): 12 s on 16 vCPUs (AMD EPYC).", "HSE06 single point, 3 runs (9 k-points, cell with vacuum): from 20 s (25 atoms) to 78 s (20 atoms) on 16 vCPUs, summing to 2.2 min.", "Together these used 2.9 vCPU-hours.", "These runs were for 4 cuts of its faces together."]}}